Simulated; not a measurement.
{"formula": "CaAcSnN3", "space_group": "Pmmn", "property": "spin–orbit splittings at the band edges", "method": {"name": "r²SCAN with spin–orbit coupling", "program": "dft", "known_error": "In our tests on 11 semiconductors with no atom heavier than tellurium, r²SCAN's split-off energies were typically 5% under the measured ones (in Carrier and Wei, arXiv:cond-mat/0403409), while its gaps are usually too narrow, and its spin splittings have had only one test against measurement (Sakano et al., arXiv:1205.3005)."}, "notes": ["The bands, and so the gap, were made self-consistent with spin–orbit coupling, with no atom moved.", "The crystal has an inversion, which with time reversal keeps every level twofold, so no band's spins are split."], "values": {"r²SCAN_gap_without_the_coupling_eV": 0.96, "r²SCAN_gap_with_the_coupling_eV": 0.95, "valence_top_at": "Γ", "conduction_bottom_at": "Γ", "valence_spin_splitting_meV": 0, "valence_spin_splitting_coefficient_α_eV_Å": 0, "conduction_spin_splitting_meV": 0, "conduction_spin_splitting_coefficient_α_eV_Å": 0}, "structure": {"origin_choice": 2, "cell": {"a": 3.532, "b": 6.181, "c": 9.127}, "sites": [["Ca", "2a", 0.25, 0.25, 0.0347], ["Ac", "2b", 0.25, 0.75, 0.3117], ["Sn", "2b", 0.25, 0.75, 0.6822], ["N", "2a", 0.25, 0.25, 0.451], ["N", "4e", 0.25, 0.0033, 0.8281]], "relaxed_in": "r²SCAN", "starting_structure": "a calculated one from the Alexandria database"}, "ground_state": {"method": "r²SCAN", "program": "dft", "energy_above_hull_meV_per_atom": 20, "magnetic_order": "none"}, "notes_on_the_results": {"notes": ["Without the coupling, neither edge is a threefold level that lies clear of the other bands, so no split-off energy is given.", "The remaining notes are on the crystal's structure and ground state.", "The crystal's relaxation began in space group P2_1/m with 12 atoms in the primitive cell, and ended within 0.03 Å of the higher symmetry of space group Pmmn.", "At its size, the gap in r²SCAN is typically 20 to 40% too narrow, by our tests, and can be under half the real one."]}, "run_times": {"this_property": ["r²SCAN+SOC single point with band energies (12 atoms, 72 k-points, with a search for the band edges over many further k-points): 3.5 min on 16 vCPUs (Intel Xeon)."]}}